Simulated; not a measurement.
{"formula": "Sm2SiO4Se", "space_group": "Pbcm", "property": "core-level shift in X-ray photoemission", "of": {"line": "Se 3d", "reference": "2H-NbSe₂, in space group 194"}, "method": {"name": "r²SCAN without spin–orbit coupling, with a core electron taken out of one atom in a supercell of 64 atoms, and the valence electrons relaxed (ΔSCF). Our own script subtracts the reference crystal's result", "program": "VASP 6.6.1, with our DFT code and pydefect 0.10.1 for a charged supercell's images", "known_error": "In our tests on 16 lines of oxides with a gap, 11 shifts were 0.4 to 1.5 eV above the measured ones, by 1.1 on average, and the others, which were Ti's and those of the narrow-gap Bi₂O₂Se, were up to 0.8 below them."}, "notes": ["The hole leaves the supercell charged. The screening part includes a correction of +0.43 eV for its periodic images, with the electrons' permittivity of 4.8 to 4.9 that our DFT code gives in r²SCAN.", "Counted from the valence band's top, as the known error's measurements of such crystals are too, a shift tells as much of that top as of the atom's charge. Counted from the Fermi level, as most spectra are, the line would lie higher by up to that top's real distance from the conduction band. The top is r²SCAN's, whose error differs between kinds of state, so a small shift between two crystals with unlike tops may be the functional's.", "The 4f electrons of Sm are held in the core, so the line is counted from a valence band's top that leaves out their levels, though those may be the real crystal's highest filled ones.", "A positive shift is a higher binding energy than the reference's. The initial-state part is from the level's depth in the ground state, and the screening part is positive where the hole is screened less well than in the reference. Satellites, vibrations and surfaces are left out.", "The level's depth is from the crystal's own cell, and the screening part from two runs of the supercell with the same settings, with the hole and without. There the hole's atom is a species of its own, and the others may have softer PAW files.", "The reference was calculated at its measured structure.", "The remaining notes are on the crystal's structure and ground state.", "Sm is calculated as trivalent, with its 4f electrons held in the core, so their moment and levels are left out. Its PAW file is pslibrary's, regenerated with an added f projector that was set by agreement with VASP.", "Sm's empty 4f level may really lie below the conduction band, and narrow the gap.", "The gap in r²SCAN is usually too narrow, unless a real 4f level lies inside it."], "values": {"binding_energy_from_the_valence_band_top_eV": 52.79, "binding_energy_shift_eV": -0.31, "initial_state_part_eV": -1.3, "screening_part_eV": 0.99, "counted_from": "the valence band's top", "reference_counted_from": "the Fermi level"}, "structure": {"cell": {"a": 6.123, "b": 7.093, "c": 10.937}, "sites": [["Sm", "4c", 0.1079, 0.25, 0], ["Sm", "4d", 0.3705, 0.5332, 0.25], ["Si", "4c", 0.612, 0.25, 0], ["O", "8e", 0.2285, 0.573, 0.0323], ["O", "8e", 0.449, 0.2362, 0.6185], ["Se", "4d", 0.0773, 0.8842, 0.25]], "relaxed_in": "r²SCAN", "starting_structure": "a calculated one from the Materials Project"}, "ground_state": {"method": "r²SCAN", "program": "our DFT code", "energy_above_hull_meV_per_atom": 0, "magnetic_order_without_4f_moments": "none"}, "run_times": {"this_property": ["Our DFT code, r²SCAN DFPT permittivity and Born charges with their ground state (32 atoms, 24 k-points, 192-point k-mesh for the field's response in a reduced basis): 4.7 min on 16 vCPUs (AMD EPYC).", "pydefect, image-charge correction: 1 s on 4 vCPUs (Intel Xeon).", "Its runs, timed or not, include those on its reference."]}}